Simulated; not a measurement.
{"series": "Adatoms at a B step (with a triangular microfacet) of Rh(111)", "what_changes": "the adatom", "about": "These values are gathered from the members' own records, and the series may have further members that aren't given here. A pair of members is compared in the methods that have both. The methods disagree on it if two put it in opposite orders, each by more than any stated margin, and it's otherwise too close to tell if one is within that margin. Signs are counted likewise. A percentage is null where the mean size is within the margin. Agreement between methods doesn't show that they're right.", "quantities": [{"quantity": "barrier for hopping along the step's foot, in eV", "methods_and_checks": ["Plane-wave PAW in the DFT code. Sites and paths were searched on a learned potential that was corrected to each member's first method, and were converged in every semilocal one, while any hybrid's values are single points. The steps lie only four to six rows apart, and wider terraces weren't tried. That, the slab's thinness and its k-mesh can each move a small value by a large part of itself. A barrier for hopping is the highest saddle on the lowest route that was found from the adatom's lowest site to a copy of it, less that site's energy. Against 5 measured barriers along steps, r²SCAN+rVV10's median error is 35% (0.27 eV), and against 10 measured Ehrlich–Schwoebel barriers it is 0.15 eV (120% of their mean size), with 0.68 eV the worst. PBEsol's are 39% and 136%, and RPBE's 30% and 98%. Always guessing the median measured value would err by 18% and 0.05 eV (44%), so both miss our marks. It was noticed afterwards that one measured descent probably counts from a trap at the step's brink. Counted so, r²SCAN+rVV10's median error falls to 0.10 eV (85%), which still misses. Real steps have kinks, at which descent can be easier."], "members": [{"member": "Mg", "note": "Its own record lists a doubt.", "PBEsol": 0.27, "r²SCAN+rVV10": 0.243, "RPBE": 0.246}, {"member": "Al", "note": "Its own record lists a doubt.", "PBEsol": 0.329, "r²SCAN+rVV10": 0.287, "RPBE": 0.275}, {"member": "Ti", "note": "Its own record lists a doubt.", "PBEsol": 0.156, "r²SCAN+rVV10": 0.154, "RPBE": 0.125}, {"member": "Cr", "note": "Its own record lists a doubt.", "PBEsol": 0.261, "r²SCAN+rVV10": 0.313, "RPBE": 0.262}, {"member": "Mn", "note": "Its own record lists a doubt.", "PBEsol": 0.382, "r²SCAN+rVV10": 0.339, "RPBE": 0.317}, {"member": "Fe", "note": "Its own record lists a doubt.", "PBEsol": 0.463, "r²SCAN+rVV10": 0.452, "RPBE": 0.407}, {"member": "Co", "note": "Its own record lists a doubt.", "PBEsol": 0.46, "r²SCAN+rVV10": 0.429, "RPBE": 0.347}, {"member": "Ni", "note": "Its own record lists a doubt.", "PBEsol": 0.554, "r²SCAN+rVV10": 0.445, "RPBE": 0.46}, {"member": "Cu", "note": "Its own record lists a doubt.", "PBEsol": 0.515, "r²SCAN+rVV10": 0.483, "RPBE": 0.428}, {"member": "Zn", "note": "Its own record lists a doubt.", "PBEsol": 0.365, "r²SCAN+rVV10": 0.337, "RPBE": 0.282}, {"member": "Zr", "note": "Its own record lists a doubt.", "PBEsol": 0.326, "r²SCAN+rVV10": 0.323, "RPBE": 0.28}, {"member": "Nb", "note": "Its own record lists a doubt, and the adatom is only metastable on the surface.", "PBEsol": 0.434, "r²SCAN+rVV10": 0.424, "RPBE": 0.352}, {"member": "Mo", "note": "Its own record lists a doubt, and the adatom is only metastable on the surface.", "PBEsol": 0.554, "r²SCAN+rVV10": 0.529, "RPBE": 0.45}, {"member": "Ru", "note": "Its own record lists a doubt, and the adatom is only metastable on the surface.", "PBEsol": 0.642, "r²SCAN+rVV10": 0.686, "RPBE": 0.573}, {"member": "Rh", "note": "Its own record lists a doubt.", "PBEsol": 0.649, "r²SCAN+rVV10": 0.599, "RPBE": 0.548}, {"member": "Pd", "note": "Its own record lists a doubt.", "PBEsol": 0.625, "r²SCAN+rVV10": 0.578, "RPBE": 0.505}, {"member": "Ag", "note": "Its own record lists a doubt.", "PBEsol": 0.46, "r²SCAN+rVV10": 0.42, "RPBE": 0.337}, {"member": "In", "note": "Its own record lists a doubt.", "PBEsol": 0.364, "r²SCAN+rVV10": 0.339, "RPBE": 0.264}, {"member": "Sn", "note": "Its own record lists a doubt.", "PBEsol": 0.468, "r²SCAN+rVV10": 0.444, "RPBE": 0.377}, {"member": "Sb", "note": "Its own record lists a doubt.", "PBEsol": 0.643, "r²SCAN+rVV10": 0.618, "RPBE": 0.547}, {"member": "Hf", "note": "Its own record lists a doubt.", "PBEsol": 0.414, "r²SCAN+rVV10": 0.406, "RPBE": 0.363}, {"member": "W", "note": "Its own record lists a doubt, and the adatom is only metastable on the surface.", "PBEsol": 0.655, "r²SCAN+rVV10": 0.546, "RPBE": 0.431}, {"member": "Ir", "note": "Its own record lists a doubt, and the adatom is only metastable on the surface.", "PBEsol": 0.857, "r²SCAN+rVV10": 0.83, "RPBE": 0.736}, {"member": "Pt", "note": "Its own record lists a doubt.", "PBEsol": 0.837, "r²SCAN+rVV10": 0.802, "RPBE": 0.708}, {"member": "Au", "note": "Its own record lists a doubt.", "PBEsol": 0.591, "r²SCAN+rVV10": 0.546, "RPBE": 0.426}, {"member": "Bi", "note": "Its own record lists a doubt.", "PBEsol": 0.582, "r²SCAN+rVV10": 0.561, "RPBE": 0.492}], "agreement": {"margin": 0.02, "all methods": {"on_each_member's_sign": {"agree": 26, "disagree": 0}, "on_each_pair's_order": {"agree": 270, "disagree": 8, "too_close_to_tell": 47}}, "r²SCAN+rVV10 against PBEsol": {"on_each_member's_sign": {"agree": 26, "disagree": 0}, "on_each_pair's_order": {"agree": 283, "disagree": 3, "too_close_to_tell": 39}, "mean_difference": -0.0278, "mean_absolute_difference_as_percent_of_the_mean_size": 7.1, "mean_absolute_difference_in_changes_between_members_as_percent_of_their_mean_size": 17.9}, "RPBE against PBEsol": {"on_each_member's_sign": {"agree": 26, "disagree": 0}, "on_each_pair's_order": {"agree": 276, "disagree": 6, "too_close_to_tell": 43}, "mean_difference": -0.0892, "mean_absolute_difference_as_percent_of_the_mean_size": 18.0, "mean_absolute_difference_in_changes_between_members_as_percent_of_their_mean_size": 25.7}}}, {"quantity": "Ehrlich–Schwoebel barrier, by a hop, in eV", "methods_and_checks": ["Plane-wave PAW in the DFT code. Sites and paths were searched on a learned potential that was corrected to each member's first method, and were converged in every semilocal one, while any hybrid's values are single points. The steps lie only four to six rows apart, and wider terraces weren't tried. That, the slab's thinness and its k-mesh can each move a small value by a large part of itself. An Ehrlich–Schwoebel barrier is the descent's saddle less that of the terrace's hop. Against 5 measured barriers along steps, r²SCAN+rVV10's median error is 35% (0.27 eV), and against 10 measured Ehrlich–Schwoebel barriers it is 0.15 eV (120% of their mean size), with 0.68 eV the worst. PBEsol's are 39% and 136%, and RPBE's 30% and 98%. Always guessing the median measured value would err by 18% and 0.05 eV (44%), so both miss our marks. It was noticed afterwards that one measured descent probably counts from a trap at the step's brink. Counted so, r²SCAN+rVV10's median error falls to 0.10 eV (85%), which still misses. Real steps have kinks, at which descent can be easier."], "members": [{"member": "Mg", "note": "Its own record lists a doubt.", "PBEsol": 0.591, "r²SCAN+rVV10": 0.61, "RPBE": 0.511}, {"member": "Al", "note": "Its own record lists a doubt.", "PBEsol": 0.473, "r²SCAN+rVV10": 0.471, "RPBE": 0.405}, {"member": "Ti", "note": "Its own record lists a doubt.", "PBEsol": 0.649, "r²SCAN+rVV10": 0.683, "RPBE": 0.611}, {"member": "Cr", "note": "Its own record lists a doubt.", "PBEsol": 0.462, "r²SCAN+rVV10": 0.533, "RPBE": 0.426}, {"member": "Mn", "note": "Its own record lists a doubt.", "PBEsol": 0.573, "r²SCAN+rVV10": 0.607, "RPBE": 0.493}, {"member": "Fe", "note": "Its own record lists a doubt.", "PBEsol": 0.563, "r²SCAN+rVV10": 0.614, "RPBE": 0.484}, {"member": "Co", "note": "Its own record lists a doubt.", "PBEsol": 0.467, "r²SCAN+rVV10": 0.498, "RPBE": 0.37}, {"member": "Ni", "note": "Its own record lists a doubt.", "PBEsol": 0.443, "r²SCAN+rVV10": 0.49, "RPBE": 0.342}, {"member": "Cu", "note": "Its own record lists a doubt.", "PBEsol": 0.449, "r²SCAN+rVV10": 0.485, "RPBE": 0.346}, {"member": "Zn", "note": "Its own record lists a doubt.", "PBEsol": 0.325, "r²SCAN+rVV10": 0.352, "RPBE": 0.218}, {"member": "Zr", "note": "Its own record lists a doubt.", "PBEsol": 0.827, "r²SCAN+rVV10": 0.845, "RPBE": 0.755}, {"member": "Nb", "note": "Its own record lists a doubt, and the adatom is only metastable on the surface.", "PBEsol": 0.882, "r²SCAN+rVV10": 0.911, "RPBE": 0.824}, {"member": "Mo", "note": "Its own record lists a doubt, and the adatom is only metastable on the surface.", "PBEsol": 0.805, "r²SCAN+rVV10": 0.639, "RPBE": 0.675}, {"member": "Ru", "note": "Its own record lists a doubt, and the adatom is only metastable on the surface.", "PBEsol": 0.485, "r²SCAN+rVV10": 0.551, "RPBE": 0.395}, {"member": "Rh", "note": "Its own record lists a doubt.", "PBEsol": 0.411, "r²SCAN+rVV10": 0.462, "RPBE": 0.323}, {"member": "Pd", "note": "Its own record lists a doubt.", "PBEsol": 0.492, "r²SCAN+rVV10": 0.519, "RPBE": 0.377}, {"member": "Ag", "note": "Its own record lists a doubt.", "PBEsol": 0.425, "r²SCAN+rVV10": 0.474, "RPBE": 0.309}, {"member": "In", "note": "Its own record lists a doubt.", "PBEsol": 0.342, "r²SCAN+rVV10": 0.369, "RPBE": 0.272}, {"member": "Sn", "note": "Its own record lists a doubt.", "PBEsol": 0.524, "r²SCAN+rVV10": 0.536, "RPBE": 0.456}, {"member": "Sb", "note": "Its own record lists a doubt.", "PBEsol": 0.572, "r²SCAN+rVV10": 0.581, "RPBE": 0.487}, {"member": "Hf", "note": "Its own record lists a doubt.", "PBEsol": 0.917, "r²SCAN+rVV10": 0.963, "RPBE": 0.84}, {"member": "W", "note": "Its own record lists a doubt, and the adatom is only metastable on the surface.", "PBEsol": 0.991, "r²SCAN+rVV10": 0.938, "RPBE": 0.89}, {"member": "Ir", "note": "Its own record lists a doubt, and the adatom is only metastable on the surface.", "PBEsol": 0.308, "r²SCAN+rVV10": 0.396, "RPBE": 0.233}, {"member": "Pt", "note": "Its own record lists a doubt.", "PBEsol": 0.339, "r²SCAN+rVV10": 0.356, "RPBE": 0.23}, {"member": "Au", "note": "Its own record lists a doubt.", "PBEsol": 0.263, "r²SCAN+rVV10": 0.307, "RPBE": 0.147}, {"member": "Bi", "note": "Its own record lists a doubt.", "PBEsol": 0.599, "r²SCAN+rVV10": 0.611, "RPBE": 0.507}], "agreement": {"margin": 0.02, "all methods": {"on_each_member's_sign": {"agree": 26, "disagree": 0}, "on_each_pair's_order": {"agree": 280, "disagree": 8, "too_close_to_tell": 37}}, "r²SCAN+rVV10 against PBEsol": {"on_each_member's_sign": {"agree": 26, "disagree": 0}, "on_each_pair's_order": {"agree": 284, "disagree": 4, "too_close_to_tell": 37}, "mean_difference": 0.024, "mean_absolute_difference_as_percent_of_the_mean_size": 7.5, "mean_absolute_difference_in_changes_between_members_as_percent_of_their_mean_size": 19.3}, "RPBE against PBEsol": {"on_each_member's_sign": {"agree": 26, "disagree": 0}, "on_each_pair's_order": {"agree": 294, "disagree": 2, "too_close_to_tell": 29}, "mean_difference": -0.0866, "mean_absolute_difference_as_percent_of_the_mean_size": 15.9, "mean_absolute_difference_in_changes_between_members_as_percent_of_their_mean_size": 12.2}}}, {"quantity": "Ehrlich–Schwoebel barrier, by exchange, in eV", "methods_and_checks": ["Plane-wave PAW in the DFT code. Sites and paths were searched on a learned potential that was corrected to each member's first method, and were converged in every semilocal one, while any hybrid's values are single points. The steps lie only four to six rows apart, and wider terraces weren't tried. That, the slab's thinness and its k-mesh can each move a small value by a large part of itself. An Ehrlich–Schwoebel barrier is the descent's saddle less that of the terrace's hop. Against 5 measured barriers along steps, r²SCAN+rVV10's median error is 35% (0.27 eV), and against 10 measured Ehrlich–Schwoebel barriers it is 0.15 eV (120% of their mean size), with 0.68 eV the worst. PBEsol's are 39% and 136%, and RPBE's 30% and 98%. Always guessing the median measured value would err by 18% and 0.05 eV (44%), so both miss our marks. It was noticed afterwards that one measured descent probably counts from a trap at the step's brink. Counted so, r²SCAN+rVV10's median error falls to 0.10 eV (85%), which still misses. Real steps have kinks, at which descent can be easier."], "members": [{"member": "Mg", "note": "Its own record lists a doubt.", "PBEsol": 0.791, "r²SCAN+rVV10": 0.662, "RPBE": 0.618}, {"member": "Al", "note": "Its own record lists a doubt.", "PBEsol": 0.289, "r²SCAN+rVV10": 0.212, "RPBE": 0.207}, {"member": "Ti", "note": "Its own record lists a doubt.", "PBEsol": 0.143, "r²SCAN+rVV10": 0.075, "RPBE": 0.064}, {"member": "Cr", "note": "Its own record lists a doubt.", "PBEsol": 0.115, "r²SCAN+rVV10": 0.416, "RPBE": 0.242}, {"member": "Mn", "note": "Its own record lists a doubt.", "PBEsol": 0.457, "r²SCAN+rVV10": 0.52, "RPBE": 0.443}, {"member": "Fe", "note": "Its own record lists a doubt.", "PBEsol": 0.267, "r²SCAN+rVV10": 0.239, "RPBE": 0.24}, {"member": "Co", "note": "Its own record lists a doubt.", "PBEsol": 0.237, "r²SCAN+rVV10": 0.259, "RPBE": 0.23}, {"member": "Ni", "note": "Its own record lists a doubt.", "PBEsol": 0.366, "r²SCAN+rVV10": 0.322, "RPBE": 0.341}, {"member": "Cu", "note": "Its own record lists a doubt.", "PBEsol": 0.601, "r²SCAN+rVV10": 0.514, "RPBE": 0.566}, {"member": "Zn", "note": "Its own record lists a doubt.", "PBEsol": 0.583, "r²SCAN+rVV10": 0.472, "RPBE": 0.541}, {"member": "Zr", "note": "Its own record lists a doubt.", "PBEsol": 0.2, "r²SCAN+rVV10": 0.155, "RPBE": 0.121}, {"member": "Nb", "note": "Its own record lists a doubt, and the adatom is only metastable on the surface.", "PBEsol": 0.285, "r²SCAN+rVV10": 0.289, "RPBE": 0.226}, {"member": "Mo", "note": "Its own record lists a doubt, and the adatom is only metastable on the surface.", "PBEsol": 0.177, "r²SCAN+rVV10": 0.154, "RPBE": 0.128}, {"member": "Ru", "note": "Its own record lists a doubt, and the adatom is only metastable on the surface.", "PBEsol": 0.151, "r²SCAN+rVV10": 0.14, "RPBE": 0.124}, {"member": "Rh", "note": "Its own record lists a doubt.", "PBEsol": 0.116, "r²SCAN+rVV10": 0.127, "RPBE": 0.148}, {"member": "Pd", "note": "Its own record lists a doubt.", "PBEsol": 0.532, "r²SCAN+rVV10": 0.48, "RPBE": 0.528}, {"member": "Ag", "note": "Its own record lists a doubt.", "PBEsol": 0.871, "r²SCAN+rVV10": 0.762, "RPBE": 0.859}, {"member": "In", "note": "Its own record lists a doubt.", "PBEsol": 0.684, "r²SCAN+rVV10": 0.602, "RPBE": 0.679}, {"member": "Sn", "note": "Its own record lists a doubt.", "PBEsol": 0.569, "r²SCAN+rVV10": 0.486, "RPBE": 0.527}, {"member": "Sb", "note": "Its own record lists a doubt.", "PBEsol": 0.415, "r²SCAN+rVV10": 0.339, "RPBE": 0.358}, {"member": "Hf", "note": "Its own record lists a doubt.", "PBEsol": 0.149, "r²SCAN+rVV10": 0.084, "RPBE": 0.077}, {"member": "W", "note": "Its own record lists a doubt, and the adatom is only metastable on the surface.", "PBEsol": 0.102, "r²SCAN+rVV10": 0.081, "RPBE": 0.061}, {"member": "Ir", "note": "Its own record lists a doubt, and the adatom is only metastable on the surface.", "PBEsol": -0.168, "r²SCAN+rVV10": -0.107, "RPBE": -0.114}, {"member": "Pt", "note": "Its own record lists a doubt.", "PBEsol": 0.237, "r²SCAN+rVV10": 0.189, "RPBE": 0.256}, {"member": "Au", "note": "Its own record lists a doubt.", "PBEsol": 0.625, "r²SCAN+rVV10": 0.558, "RPBE": 0.618}, {"member": "Bi", "note": "Its own record lists a doubt.", "PBEsol": 0.582, "r²SCAN+rVV10": 0.483, "RPBE": 0.516}], "agreement": {"margin": 0.02, "all methods": {"on_each_member's_sign": {"agree": 26, "disagree": 0}, "on_each_pair's_order": {"agree": 271, "disagree": 26, "too_close_to_tell": 28}}, "r²SCAN+rVV10 against PBEsol": {"on_each_member's_sign": {"agree": 26, "disagree": 0}, "on_each_pair's_order": {"agree": 279, "disagree": 20, "too_close_to_tell": 26}, "mean_difference": -0.0332, "mean_absolute_difference_as_percent_of_the_mean_size": 18.4, "mean_absolute_difference_in_changes_between_members_as_percent_of_their_mean_size": 27.9}, "RPBE against PBEsol": {"on_each_member's_sign": {"agree": 26, "disagree": 0}, "on_each_pair's_order": {"agree": 278, "disagree": 15, "too_close_to_tell": 32}, "mean_difference": -0.0297, "mean_absolute_difference_as_percent_of_the_mean_size": 12.7, "mean_absolute_difference_in_changes_between_members_as_percent_of_their_mean_size": 20.1}}}, {"quantity": "energy at the step's foot, from the terrace, in eV", "methods_and_checks": ["Plane-wave PAW in the DFT code. Sites and paths were searched on a learned potential that was corrected to each member's first method, and were converged in every semilocal one, while any hybrid's values are single points. The steps lie only four to six rows apart, and wider terraces weren't tried. That, the slab's thinness and its k-mesh can each move a small value by a large part of itself. It is negative where the step's foot binds the adatom more strongly than the terrace does. It wasn't checked against measurements."], "members": [{"member": "Mg", "note": "Its own record lists a doubt.", "PBEsol": -0.655, "r²SCAN+rVV10": -0.633, "RPBE": -0.588}, {"member": "Al", "note": "Its own record lists a doubt.", "PBEsol": -0.927, "r²SCAN+rVV10": -0.88, "RPBE": -0.791}, {"member": "Ti", "note": "Its own record lists a doubt.", "PBEsol": -0.604, "r²SCAN+rVV10": -0.593, "RPBE": -0.495}, {"member": "Cr", "note": "Its own record lists a doubt.", "PBEsol": -0.781, "r²SCAN+rVV10": -0.725, "RPBE": -0.631}, {"member": "Mn", "note": "Its own record lists a doubt.", "PBEsol": -0.779, "r²SCAN+rVV10": -0.721, "RPBE": -0.621}, {"member": "Fe", "note": "Its own record lists a doubt.", "PBEsol": -0.802, "r²SCAN+rVV10": -0.79, "RPBE": -0.651}, {"member": "Co", "note": "Its own record lists a doubt.", "PBEsol": -0.781, "r²SCAN+rVV10": -0.8, "RPBE": -0.606}, {"member": "Ni", "note": "Its own record lists a doubt.", "PBEsol": -0.835, "r²SCAN+rVV10": -0.724, "RPBE": -0.634}, {"member": "Cu", "note": "Its own record lists a doubt.", "PBEsol": -0.721, "r²SCAN+rVV10": -0.716, "RPBE": -0.533}, {"member": "Zn", "note": "Its own record lists a doubt.", "PBEsol": -0.715, "r²SCAN+rVV10": -0.713, "RPBE": -0.533}, {"member": "Zr", "note": "Its own record lists a doubt.", "PBEsol": -0.834, "r²SCAN+rVV10": -0.814, "RPBE": -0.685}, {"member": "Nb", "note": "Its own record lists a doubt, and the adatom is only metastable on the surface.", "PBEsol": -0.89, "r²SCAN+rVV10": -0.864, "RPBE": -0.707}, {"member": "Mo", "note": "Its own record lists a doubt, and the adatom is only metastable on the surface.", "PBEsol": -0.96, "r²SCAN+rVV10": -0.933, "RPBE": -0.75}, {"member": "Ru", "note": "Its own record lists a doubt, and the adatom is only metastable on the surface.", "PBEsol": -1.095, "r²SCAN+rVV10": -0.989, "RPBE": -0.823}, {"member": "Rh", "note": "Its own record lists a doubt.", "PBEsol": -1.088, "r²SCAN+rVV10": -0.982, "RPBE": -0.818}, {"member": "Pd", "note": "Its own record lists a doubt.", "PBEsol": -0.828, "r²SCAN+rVV10": -0.789, "RPBE": -0.584}, {"member": "Ag", "note": "Its own record lists a doubt.", "PBEsol": -0.584, "r²SCAN+rVV10": -0.579, "RPBE": -0.371}, {"member": "In", "note": "Its own record lists a doubt.", "PBEsol": -0.763, "r²SCAN+rVV10": -0.742, "RPBE": -0.524}, {"member": "Sn", "note": "Its own record lists a doubt.", "PBEsol": -0.82, "r²SCAN+rVV10": -0.788, "RPBE": -0.604}, {"member": "Sb", "note": "Its own record lists a doubt.", "PBEsol": -0.781, "r²SCAN+rVV10": -0.739, "RPBE": -0.575}, {"member": "Hf", "note": "Its own record lists a doubt.", "PBEsol": -0.901, "r²SCAN+rVV10": -0.906, "RPBE": -0.754}, {"member": "Ta", "note": "Its own record lists a doubt, and the adatom is only metastable on the surface.", "PBEsol": -1.01, "r²SCAN+rVV10": -1.007, "RPBE": -0.829}, {"member": "W", "note": "Its own record lists a doubt, and the adatom is only metastable on the surface.", "PBEsol": -1.137, "r²SCAN+rVV10": -1.132, "RPBE": -0.928}, {"member": "Ir", "note": "Its own record lists a doubt, and the adatom is only metastable on the surface.", "PBEsol": -1.331, "r²SCAN+rVV10": -1.181, "RPBE": -1.007}, {"member": "Pt", "note": "Its own record lists a doubt.", "PBEsol": -1.059, "r²SCAN+rVV10": -1.013, "RPBE": -0.765}, {"member": "Au", "note": "Its own record lists a doubt.", "PBEsol": -0.712, "r²SCAN+rVV10": -0.688, "RPBE": -0.443}, {"member": "Bi", "note": "Its own record lists a doubt.", "PBEsol": -0.717, "r²SCAN+rVV10": -0.684, "RPBE": -0.519}], "agreement": {"margin": 0.02, "all methods": {"on_each_member's_sign": {"agree": 27, "disagree": 0}, "on_each_pair's_order": {"agree": 277, "disagree": 24, "too_close_to_tell": 50}}, "r²SCAN+rVV10 against PBEsol": {"on_each_member's_sign": {"agree": 27, "disagree": 0}, "on_each_pair's_order": {"agree": 301, "disagree": 6, "too_close_to_tell": 44}, "mean_difference": 0.0365, "mean_absolute_difference_as_percent_of_the_mean_size": 4.5, "mean_absolute_difference_in_changes_between_members_as_percent_of_their_mean_size": 21.8}, "RPBE against PBEsol": {"on_each_member's_sign": {"agree": 27, "disagree": 0}, "on_each_pair's_order": {"agree": 292, "disagree": 14, "too_close_to_tell": 45}, "mean_difference": 0.198, "mean_absolute_difference_as_percent_of_the_mean_size": 23.1, "mean_absolute_difference_in_changes_between_members_as_percent_of_their_mean_size": 33.8}}}, {"quantity": "adsorption energy at the step's foot, in eV", "methods_and_checks": ["Plane-wave PAW in the DFT code. Sites and paths were searched on a learned potential that was corrected to each member's first method, and were converged in every semilocal one, while any hybrid's values are single points. The steps lie only four to six rows apart, and wider terraces weren't tried. That, the slab's thinness and its k-mesh can each move a small value by a large part of itself. An adsorption energy is from the clean slab and the free atom, and is negative where the atom binds. Against 26 measured adsorption energies of metal atoms, nearly all on metals, r²SCAN+rVV10's median error is 26% (0.53 eV; always guessing the measured median gives 15%), and it binds too strongly in 21. That misses our mark of 10%."], "members": [{"member": "Mg", "note": "Its own record lists a doubt.", "PBEsol": -3.379, "r²SCAN+rVV10": -3.459, "RPBE": -2.657}, {"member": "Al", "note": "Its own record lists a doubt.", "PBEsol": -5.687, "r²SCAN+rVV10": -5.645, "RPBE": -4.753}, {"member": "Ti", "note": "Its own record lists a doubt.", "PBEsol": -7.659, "r²SCAN+rVV10": -6.806, "RPBE": -6.395}, {"member": "Cr", "note": "Its own record lists a doubt.", "PBEsol": -4.348, "r²SCAN+rVV10": -3.949, "RPBE": -3.349}, {"member": "Mn", "note": "Its own record lists a doubt.", "PBEsol": -4.738, "r²SCAN+rVV10": -4.44, "RPBE": -3.666}, {"member": "Fe", "note": "Its own record lists a doubt.", "PBEsol": -5.484, "r²SCAN+rVV10": -5.075, "RPBE": -4.218}, {"member": "Co", "note": "Its own record lists a doubt.", "PBEsol": -5.186, "r²SCAN+rVV10": -4.633, "RPBE": -3.818}, {"member": "Ni", "note": "Its own record lists a doubt.", "PBEsol": -5.109, "r²SCAN+rVV10": -4.526, "RPBE": -3.816}, {"member": "Cu", "note": "Its own record lists a doubt.", "PBEsol": -4.121, "r²SCAN+rVV10": -4.146, "RPBE": -3.099}, {"member": "Zn", "note": "Its own record lists a doubt.", "PBEsol": -2.707, "r²SCAN+rVV10": -2.808, "RPBE": -1.759}, {"member": "Zr", "note": "Its own record lists a doubt.", "PBEsol": -9.015, "r²SCAN+rVV10": -8.306, "RPBE": -7.59}, {"member": "Nb", "note": "Its own record lists a doubt, and the adatom is only metastable on the surface.", "PBEsol": -8.537, "r²SCAN+rVV10": -7.724, "RPBE": -7.074}, {"member": "Mo", "note": "Its own record lists a doubt, and the adatom is only metastable on the surface.", "PBEsol": -6.625, "r²SCAN+rVV10": -5.522, "RPBE": -5.095}, {"member": "Ru", "note": "Its own record lists a doubt, and the adatom is only metastable on the surface.", "PBEsol": -6.439, "r²SCAN+rVV10": -5.629, "RPBE": -4.801}, {"member": "Rh", "note": "Its own record lists a doubt.", "PBEsol": -6.023, "r²SCAN+rVV10": -5.197, "RPBE": -4.452}, {"member": "Pd", "note": "Its own record lists a doubt.", "PBEsol": -4.497, "r²SCAN+rVV10": -4.485, "RPBE": -3.233}, {"member": "Ag", "note": "Its own record lists a doubt.", "PBEsol": -3.34, "r²SCAN+rVV10": -3.409, "RPBE": -2.316}, {"member": "In", "note": "Its own record lists a doubt.", "PBEsol": -4.496, "r²SCAN+rVV10": -4.512, "RPBE": -3.43}, {"member": "Sn", "note": "Its own record lists a doubt.", "PBEsol": -5.861, "r²SCAN+rVV10": -5.765, "RPBE": -4.705}, {"member": "Sb", "note": "Its own record lists a doubt.", "PBEsol": -5.785, "r²SCAN+rVV10": -5.546, "RPBE": -4.565}, {"member": "Hf", "note": "Its own record lists a doubt.", "PBEsol": -9.119, "r²SCAN+rVV10": -8.803, "RPBE": -7.658}, {"member": "Ta", "note": "Its own record lists a doubt, and the adatom is only metastable on the surface.", "PBEsol": -9.688, "r²SCAN+rVV10": -9.117, "RPBE": -8.078}, {"member": "W", "note": "Its own record lists a doubt, and the adatom is only metastable on the surface.", "PBEsol": -8.397, "r²SCAN+rVV10": -7.555, "RPBE": -6.84}, {"member": "Ir", "note": "Its own record lists a doubt, and the adatom is only metastable on the surface.", "PBEsol": -7.172, "r²SCAN+rVV10": -6.387, "RPBE": -5.444}, {"member": "Pt", "note": "Its own record lists a doubt.", "PBEsol": -6.234, "r²SCAN+rVV10": -5.953, "RPBE": -4.77}, {"member": "Au", "note": "Its own record lists a doubt.", "PBEsol": -4.047, "r²SCAN+rVV10": -4.116, "RPBE": -2.853}, {"member": "Bi", "note": "Its own record lists a doubt.", "PBEsol": -5.356, "r²SCAN+rVV10": -5.048, "RPBE": -4.155}], "agreement": {"margin": 0.02, "all methods": {"on_each_member's_sign": {"agree": 27, "disagree": 0}, "on_each_pair's_order": {"agree": 329, "disagree": 17, "too_close_to_tell": 5}}, "r²SCAN+rVV10 against PBEsol": {"on_each_member's_sign": {"agree": 27, "disagree": 0}, "on_each_pair's_order": {"agree": 333, "disagree": 15, "too_close_to_tell": 3}, "mean_difference": 0.388, "mean_absolute_difference_as_percent_of_the_mean_size": 7.0, "mean_absolute_difference_in_changes_between_members_as_percent_of_their_mean_size": 19.5}, "RPBE against PBEsol": {"on_each_member's_sign": {"agree": 27, "disagree": 0}, "on_each_pair's_order": {"agree": 342, "disagree": 6, "too_close_to_tell": 3}, "mean_difference": 1.28, "mean_absolute_difference_as_percent_of_the_mean_size": 21.7, "mean_absolute_difference_in_changes_between_members_as_percent_of_their_mean_size": 13.6}}}]}